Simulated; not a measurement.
{"formula": "C18H12ClN2O2Rh", "space_group": "P-1", "property": "effective masses", "method": {"name": "r²SCAN+rVV10 without spin–orbit coupling or phonons, as the bare bands' conductivity masses, averaged over each edge's carriers at 300 K", "program": "The DFT code and BoltzTraP2 26.3.1"}, "notes": ["A carrier's mass is the harmonic mean over directions.", "The distance to the next band is the least at one k-point, among the states within 0.1 eV of the edge.", "A density-of-states mass gives the effective density of states at 300 K, and can lie under the conductivity mass where a band isn't parabolic.", "Values are capped at 50 mₑ. A heavier mass is only rough, and the interpolation's noise can make it far too light.", "Coordinates of k are in the reciprocal axes of the conventional cell.", "The remaining notes are on the crystal's structure and ground state.", "In a crystal of molecules, the gap in r²SCAN+rVV10 was typically 35 to 45% narrower than by G₀W₀ in our tests."], "structure": {"cell": {"a": 6.89, "b": 9.082, "c": 13.867, "alpha": 94.87, "beta": 103.58, "gamma": 105.42}, "sites": [["N", "2i", 0.209, 0.0984, 0.1836], ["N", "2i", 0.2421, 0.2675, 0.0848], ["H", "2i", 0.1566, 0.8127, 0.3194], ["H", "2i", 0.1575, 0.0887, 0.3251], ["H", "2i", 0.189, 0.671, 0.1652], ["H", "2i", 0.1349, 0.4568, 0.0578], ["H", "2i", 0.2428, 0.8106, 0.0208], ["H", "2i", 0.243, 0.3895, 0.9648], ["H", "2i", 0.2861, 0.8112, 0.5671], ["H", "2i", 0.2873, 0.8503, 0.746], ["H", "2i", 0.3047, 0.029, 0.4707], ["H", "2i", 0.3158, 0.2861, 0.5523], ["H", "2i", 0.3173, 0.3266, 0.7312], ["H", "2i", 0.4116, 0.4949, 0.0824], ["Rh", "2i", 0.15, 0.3966, 0.2775], ["C", "2i", 0.0791, 0.5252, 0.3694], ["C", "2i", 0.1786, 0.8718, 0.2566], ["C", "2i", 0.1817, 0.022, 0.2629], ["C", "2i", 0.1977, 0.7922, 0.1684], ["C", "2i", 0.2273, 0.8676, 0.0893], ["C", "2i", 0.2077, 0.2471, 0.1748], ["C", "2i", 0.2378, 0.0249, 0.0975], ["C", "2i", 0.2621, 0.1356, 0.0344], ["C", "2i", 0.2597, 0.4119, 0.045], ["C", "2i", 0.2861, 0.1232, 0.9378], ["C", "2i", 0.2936, 0.9239, 0.6029], ["C", "2i", 0.2944, 0.9452, 0.7032], ["C", "2i", 0.3027, 0.0465, 0.5486], ["C", "2i", 0.2987, 0.1108, 0.8517], ["C", "2i", 0.3038, 0.0911, 0.7505], ["C", "2i", 0.3119, 0.1912, 0.5949], ["C", "2i", 0.3127, 0.2144, 0.6952], ["C", "2i", 0.3999, 0.4061, 0.3621], ["O", "2i", 0.0301, 0.6021, 0.4227], ["O", "2i", 0.4405, 0.5883, 0.5859], ["Cl", "2i", 0.1694, 0.6131, 0.8404]], "relaxed_in": "r²SCAN+rVV10", "starting_structure": "a measured one from the Crystallography Open Database"}, "values": {"electron_mass_mₑ": 4.8, "electron_masses_by_direction_mₑ": {"at 15° from the normal to the ac plane": 2.0, "at 14° from a": 10, "at 5° from the normal to the ab plane": 41}, "electron_density_of_states_mass_mₑ": 4.9, "effective_density_of_conduction_states_at_300_K_per_cm3": 2.7e+20, "conduction_bottom_at": "Γ", "distance_to_the_next_conduction_band_eV": 0.1, "hole_mass_mₑ": 26, "hole_masses_by_direction_mₑ": {"at 14° from c": 11, "at 18° from the normal to the bc plane": "over 50", "at 5° from the normal to the ac plane": "over 50"}, "hole_density_of_states_mass_mₑ": 13, "effective_density_of_valence_states_at_300_K_per_cm3": 1.2e+21, "valence_top_at": "near k = (0.28, 0.33, 0.14)", "distance_to_the_next_valence_band_eV": 0.11}, "ground_state": {"method": "r²SCAN+rVV10", "program": "dft", "energy_above_hull_meV_per_atom": 297, "magnetic_order": "none"}, "notes_on_the_results": {"notes": ["Holes, whose edge lies at a point near k = (0.28, 0.33, 0.14): 11.2 mₑ at 14° from c, 54 at 18° from the normal to the bc plane and 110 at 5° from the normal to the ac plane, with a harmonic mean of 25.6. Their density-of-states mass, with all bands and valleys, is 13.2 mₑ. At the edge's own wavevector, the next band lies 0.18 eV lower. Among the states within 0.1 eV of the edge, that vertical distance falls to about 0.11 eV.", "The remaining notes are on the crystal's structure and ground state.", "Its volume ends 7% smaller than in the measured structure from which it began. The calculation leaves out thermal and zero-point expansion."], "on_the_method": {"known_error": "We have no test on crystals of molecules or on bands as narrow as its electrons' and holes', whose masses depend strongly on the functional, and whose real carriers often hop as small polarons."}}, "run_times": {"this_property": ["r²SCAN+rVV10 single point with band energies, 5 runs (72 atoms, 18 k-points): from 16 s (bands at 1 k-point) to 2.8 min (bands at 320 k-points) on 16 vCPUs (Intel Xeon), summing to 8.4 min.", "BoltzTraP2, band interpolation and Boltzmann transport (72 atoms, 6 bands, 288 irreducible k-points): 3 s on 4 vCPUs (Intel Xeon).", "Together these used 2.3 vCPU-hours."]}}